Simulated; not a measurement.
{"formula": "InTe", "space_group": "R-3m", "property": "electric field gradients and quadrupole couplings", "method": {"name": "r²SCAN+rVV10", "program": "dft", "known_error": "In our tests on 74 crystals, 83 quadrupole couplings of various elements lay typically 10% from the measured ones, and within 25% four times in five, though small ones can be far off."}, "notes": ["The gradients are for atoms at rest. Vzz is the tensor's principal value of largest size. A coupling is the size of eQVzz/h, for the isotope's tabulated quadrupole moment Q (Stone, IAEA, INDC(NDS)-0833, 2021).", "Spin–orbit coupling is left out, which can move the gradients at and beside In and Te. In our tests it moved some heavy elements' by next to nothing, and Bi's in Bi₂Se₃ by over half.", "The remaining notes are on the crystal's structure and ground state.", "Without spin–orbit coupling, a narrow gap in r²SCAN+rVV10 of a compound of Sb, Te, Hg or Tl can be too wide as well as too narrow."], "structure": {"cell": {"a": 4.317, "c": 26.71}, "sites": [["In", "6c", 0, 0, 0.052], ["Te", "6c", 0, 0, 0.2298]], "relaxed_in": "r²SCAN+rVV10", "starting_structure": "a calculated one from the Alexandria database"}, "values": {"sites": {"In": {"Vzz_1e21_V_per_m2": -11.8, "asymmetry": 0.0, "Vzz_axis": "along c (towards a neighbouring In)", "isotope": "115In", "quadrupole_coupling_size_MHz": 221, "highest_NQR_line_MHz": 36.8}, "Te": {"Vzz_1e21_V_per_m2": -12.6, "asymmetry": 0.0}}}, "ground_state": {"method": "r²SCAN+rVV10", "program": "dft", "energy_above_hull_meV_per_atom": 0, "magnetic_order": "none"}, "notes_on_the_results": {"notes": ["By Löwdin's projections, In's p orbital along the axis of Vzz holds 0.73 electrons, and the two across it 0.53 each on average. These counts move charge from anions to cations, so they compare only between sites with like neighbours, and to about 0.03 electron. In our tests an imbalance of under 0.2 electron followed the gradient poorly."]}, "run_times": {"this_property": ["r²SCAN+rVV10 single point with electric field gradients (4 atoms, 338 k-points): 8 s on 4 vCPUs (AMD EPYC).", "r²SCAN+rVV10 single point (4 atoms, 338 k-points): 9 s on 4 vCPUs (AMD EPYC).", "Together these used 68 vCPU-seconds."]}}